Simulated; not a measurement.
{"formula": "Hf2CoIr", "space_group": "Fm-3m", "property": "magnetocrystalline anisotropy and orbital moments", "method": {"name": "r²SCAN with spin–orbit coupling, in the projected form, by second variation, summed by tetrahedra", "program": "dft", "known_error": "On 20 ferromagnetic metals in our tests, given their measured structures and orders, it had the measured easy direction for 16 and the anisotropy constant within a factor of two for 10, but another order can reverse its sign. r²SCAN has no unique form for spins that can tilt. On 60 random magnets with small cells, in the DFT code but with smearing, older PAW data and coarser k-meshes, the spin–orbit part in its multicollinear form, which we trust less, differed from the projected form's by a median of 21%, and had the other sign for 6. In the projected form, second variation came within 10% of self-consistent runs for 56 of the 58 of those that had both."}, "notes": ["These values belong to the calculated collinear order, which may well not be the real one, and another order would have others.", "In the calculated order, spins are opposed in half of the Co–Co pairs at 4.56 Å and in all at 6.45 Å. The real crystal's pattern can be another.", "The anisotropy is for 0 K, and includes the dipolar energy. We haven't tested the orbital moments against measurements.", "The remaining notes are on the crystal's structure and ground state.", "r²SCAN can give a metal moments that are too large, or that the real one lacks, and can choose the wrong order."], "caution": "Some of these results are doubtful; see the notes after them.", "values": {"anisotropy_constant_MJ_per_m3": 0.12, "anisotropy_energy_meV_per_magnetic_atom": 0.049, "easy_axis": "[1 1 −1]", "direction_is_clear_of_the_k_point_error": true, "orbital_moments_μB": {"spins along [1 1 −1]": {"Hf": -0.006, "Co": 0.075}, "spins along [1 −1 0]": {"Hf": 0.006, "Co": 0.074}}}, "structure": {"cell": {"a": 6.455}, "sites": [["Hf", "8c", 0.25, 0.25, 0.25], ["Co", "4a", 0, 0, 0], ["Ir", "4b", 0.5, 0.5, 0.5]], "relaxed_in": "r²SCAN", "starting_structure": "a calculated one from the Alexandria database"}, "ground_state": {"method": "r²SCAN", "program": "dft", "energy_above_hull_meV_per_atom": 0, "magnetic_order": "antiferromagnetic", "kind_of_order_is_decided_in_this_method": false}, "notes_on_the_results": {"notes": ["Spin–orbit coupling is added to the collinear state by second variation. In r²SCAN the spin moments within atomic spheres are Co ±1.63 μB.", "The easy axis is [1 1 −1]. Spins at right angles to it, along [1 −1 0], cost 0.049 meV per magnetic atom more, so K = 0.118 MJ/m³, to within about 0.017 from the k-points and how they are summed. The order has less symmetry than the crystal, and this is for the domain whose spins are reversed by the shortest step along [110] and kept by that along [011].", "In meV per magnetic atom, the energy along [1 −1 0] less that along [1 1 −1] is made of +0.048 from spin–orbit coupling in second variation with smearing, +0.011 from removing the smearing and −0.010 from the dipolar fields between the atoms (without a sample's shape). Half the change in each element's spin–orbit energy is Hf +0.239, Co +0.010, Ir −0.205. That splits what two elements cause together equally between them, and would add up to the first part if second order were exact.", "Orbital moments are means over a site's atoms, projected on orthogonalised (Löwdin) atomic orbitals, in second variation, and positive where parallel to the atom's spin.", "The elements' parts nearly cancel, so second variation may be far off a self-consistent result.", "The dipolar part is summed over the spin density of the run without spin–orbit coupling. It leaves out each atom's field on itself, taking an atom to be all the points that lie nearest to it.", "In its projected form, r²SCAN sees the spin density only along the direction that is being tested, so a tilt of the spins away from that direction has no exchange field.", "The finest k-mesh has 6,912 points. The directions' energies are summed on it by tetrahedra, which have no smearing but converge more slowly with the k-mesh. The density, the spin and orbital moments and the elements' shares have a Gaussian smearing of 0.1 eV. The PAW data and the cutoff, of 627 eV, are the defaults of the DFT code.", "The remaining notes are on the crystal's structure and ground state.", "The magnetic order is undecided, since the lowest states are too close to rank with confidence."]}, "run_times": {"this_property": ["r²SCAN single point (8 atoms, 256 k-points, spin-polarised): 2.4 min on 4 vCPUs (Intel Xeon).", "NumPy and SciPy, dipolar sum over the spin density: 75 s on 4 vCPUs (Intel Xeon).", "r²SCAN single point with force-theorem magnetic anisotropy, continued from the converged state, 2 runs (8 atoms, 256 k-points, spin-polarised): 8.4 min (2,048-point k-mesh for the non-self-consistent bands) and 11 min (6,912-point k-mesh for the non-self-consistent bands) on 4 vCPUs (Intel Xeon).", "Together these used 94 vCPU-minutes."]}}